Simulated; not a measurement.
{"formula": "La3MgN", "space_group": "Cmmm", "property": "relaxed structure and formation energy", "method": {"name": "r²SCAN+rVV10", "program": "dft"}, "notes": ["A learned potential took the relaxation's first steps, and DFT finished it. No distortion of lower symmetry was looked for, except any that an order of spins or orbitals brings, so the crystal may be unstable against one.", "The hull is built from a list of measured and predicted phases of these elements, in the same method. Most of those were relaxed by a learned potential and then loosely by DFT, which in a few left the potential's cell as it was.", "The states at the Fermi level are averaged over about 0.1 eV.", "A label such as La1 counts that element's sites, in the structure's order.", "The formation energy is relative to double hcp La, hcp Mg and N₂ molecules."], "structure": {"cell": {"a": 7.361, "b": 14.421, "c": 5.193}, "sites": [["La", "4e", 0.25, 0.25, 0], ["La", "4g", 0.2378, 0, 0], ["La", "4j", 0, 0.133, 0.5], ["Mg", "4j", 0, 0.3831, 0.5], ["N", "4i", 0, 0.1279, 0]], "relaxed_in": "r²SCAN+rVV10", "before_relaxation": {"source": "a calculated one from the Alexandria database", "space_group": "Cmmm", "cell": {"a": 7.37, "b": 14.488, "c": 5.2}, "sites": [["La", "4e", 0.25, 0.25, 0], ["La", "4g", 0.2373, 0, 0], ["La", "4j", 0, 0.1314, 0.5], ["Mg", "4j", 0, 0.3808, 0.5], ["N", "4i", 0, 0.1272, 0]]}}, "values": {"formation_energy_eV_per_atom": -0.705, "energy_above_hull_meV_per_atom": 24, "cohesive_energy_eV_per_atom": 4.56, "band_gap_eV": 0.0, "states_at_fermi_level_per_eV_per_atom": 0.82, "unenhanced_sommerfeld_coefficient_mJ_per_K2_per_mol_of_atoms": 1.93, "density_g_per_cm3": 5.48, "volume_Å3_per_atom": 27.56, "magnetic_order": "none", "dimensions_of_bonding": 3, "is_polar": false, "nearest_neighbours_Å": {"La–N": 2.54, "Mg–Mg": 3.37}, "neighbours": {"La1": "2 N at 2.55 Å (180° apart), 8 La (4 at 3.60, 2 at 3.61 and 2 at 3.68 Å) and 4 Mg at 3.72 Å", "La2": "2 N at 2.54 Å (93° apart), 8 La at 3.50 to 3.86 Å and 4 Mg at 3.65 Å", "La3": "2 N at 2.60 Å (177° apart), 9 La (4 at 3.60, 4 at 3.67 and 1 at 3.84 Å) and 3 Mg (1 at 3.61 and 2 at 3.69 Å)", "Mg": "1 Mg at 3.37 Å and 11 La at 3.61 to 3.72 Å [cuboctahedron]", "N": "6 La (2 at 2.54, 2 at 2.55 and 2 at 2.60 Å) [NLa₆ octahedron]"}, "lowest_mixture_of_other_formulas": [{"formula": "La4N3", "space_group": "R-3m", "share_of_atoms": 0.467, "formation_energy_eV_per_atom": -1.388, "structure_is_from": "OQMD"}, {"formula": "La4Mg", "space_group": "I4/mmm", "share_of_atoms": 0.333, "formation_energy_eV_per_atom": -0.056, "structure_is_from": "the Materials Project"}, {"formula": "LaMg2", "space_group": "Fd-3m", "share_of_atoms": 0.2, "formation_energy_eV_per_atom": -0.142, "structure_is_from": "the Materials Project"}], "energy_above_that_mixture_meV_per_atom": -10}, "notes_on_the_results": {"notes": ["The crystal lies 24 meV per atom above another structure of this formula, one from Alexandria in space group Pm-3m. That structure has a formation energy of −0.729 eV per atom and 27.5 Å³ per atom, and is listed with 5 atoms in its primitive cell. On its own mesh of k-points, that structure's gap is zero in r²SCAN+rVV10.", "No lower state came from starting with parallel or opposed spins."], "on_the_method": {"known_error": "On compounds with a large volume per atom in our tests, it missed measured formation enthalpies by 0.06 eV per atom and volumes by 1.7% on average. Its competing phases and elements may have used any of our builds. Put on one zero, their energies agreed within 0.13 meV per atom in nine of ten, but about one magnetic run in fifty ended in another state."}}, "run_times": {"relaxation_and_ground_state": ["The learned potential PET-MAD, first guess at the structure, which DFT may not use (10 atoms): 12 s on 4 vCPUs (AMD EPYC).", "r²SCAN+rVV10 single point, 4 runs (10 atoms): from 8 s (120 k-points, light settings) to 30 s (48 k-points, spin-polarised) on 4 vCPUs, summing to 84 s.", "r²SCAN+rVV10 single point, 14 runs: from 7 s (10 atoms, 120 k-points, spin-polarised, light settings) to 61 s (20 atoms, 96 k-points, spin-polarised, light settings) on 16 vCPUs, summing to 4.9 min.", "r²SCAN+rVV10 relaxation (10 atoms, 144 k-points, 6 steps): 12 s on 16 vCPUs (Intel Xeon).", "r²SCAN+rVV10 single point with band energies (10 atoms, 160 k-points, bands at 166 k-points): 24 s on 16 vCPUs (Intel Xeon).", "Together these used 94 vCPU-minutes."]}}